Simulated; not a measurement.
{"formula": "NbGa2", "space_group": "I4_1/amd", "property": "Bader charges", "method": {"name": "r²SCAN, with Bader's analysis of the density", "program": "our DFT code", "known_error": "In our tests on over 100 crystals, our DFT code's and VASP's mean charges of an element differed by 0.01 e in the median, and by about 0.3 e at most, in perchlorates, where our DFT code's match a calculation with all the electrons."}, "notes": ["Sites are numbered by element in the order of the structure's list, and are given only where an element's atoms differ by 0.05 e or more.", "A Bader charge is not an oxidation state: in a salt it's usually smaller, and in an alloy it also counts how the atoms share the space.", "Our own script averages the atoms' charges, and gives any maximum of the density on a bond between two like atoms of a non-metal or metalloid to those atoms.", "Electrons between the atoms, as in an electride, count as an atom's unless the density has a maximum there."], "caution": "The crystal's structure or ground state is in some doubt; see the notes after the results.", "structure": {"origin_choice": 2, "cell": {"a": 3.861, "c": 25.905}, "sites": [["Nb", "8e", 0, 0.25, 0.303], ["Ga", "8e", 0, 0.25, 0.1249], ["Ga", "8e", 0, 0.25, 0.7837]], "relaxed_in": "r²SCAN", "starting_structure": "a calculated one from the Alexandria database"}, "values": {"mean_charges_e": {"Nb": 0.74, "Ga": -0.37}, "charges_of_unlike_sites_e": {"Ga1": -0.32, "Ga2": -0.42}, "mean_basin_volumes_Å3": {"Nb": 15.9, "Ga": 16.2}}, "ground_state": {"method": "r²SCAN", "program": "our DFT code", "energy_above_hull_meV_per_atom": 39, "magnetic_order": "none"}, "notes_on_the_results": {"notes": ["The remaining notes are on the crystal's structure and ground state.", "Another structure of this formula, one built by analogy with a form of TaRh₂, in space group Pnma, lies 39 meV per atom below the crystal."]}, "run_times": {"this_property": ["Our DFT code, r²SCAN single point with Bader charges (12 atoms, 484 k-points): 32 s on 4 vCPUs (AMD EPYC)."]}}